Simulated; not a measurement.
{"formula": "Ba2Pd5Sn3", "space_group": "Ibam", "property": "Bader charges", "method": {"name": "r²SCAN, with Bader's analysis of the density", "program": "our DFT code", "known_error": "In our tests on over 100 crystals, our DFT code's and VASP's mean charges of an element differed by 0.01 e in the median, and by about 0.3 e at most, in perchlorates, where our DFT code's match a calculation with all the electrons."}, "notes": ["Sites are numbered by element in the order of the structure's list, and are given only where an element's atoms differ by 0.05 e or more.", "A Bader charge is not an oxidation state: in a salt it's usually smaller, and in an alloy it also counts how the atoms share the space.", "Our own script averages the atoms' charges, and gives any maximum of the density on a bond between two like atoms of a non-metal or metalloid to those atoms.", "Electrons between the atoms, as in an electride, count as an atom's unless the density has a maximum there.", "The values leave out spin–orbit coupling."], "structure": {"cell": {"a": 11.134, "b": 12.862, "c": 6.568}, "sites": [["Ba", "8j", 0.2345, 0.1305, 0], ["Pd", "4a", 0, 0, 0.25], ["Pd", "8g", 0, 0.2815, 0.25], ["Pd", "8j", 0.1615, 0.3945, 0], ["Sn", "4b", 0.5, 0, 0.25], ["Sn", "8j", 0.0978, 0.8603, 0]], "relaxed_in": "r²SCAN", "starting_structure": "a calculated one from the Alexandria database"}, "values": {"mean_charges_e": {"Ba": 1.3, "Pd": -0.67, "Sn": 0.25}, "charges_of_unlike_sites_e": {"Pd1": -0.75, "Pd2": -0.58, "Pd3": -0.72, "Sn1": 0.32, "Sn2": 0.22}, "mean_basin_volumes_Å3": {"Ba": 25.6, "Pd": 23.1, "Sn": 22.7}}, "ground_state": {"method": "r²SCAN", "program": "our DFT code", "energy_above_hull_meV_per_atom": 39, "magnetic_order": "none"}, "run_times": {"this_property": ["Our DFT code, r²SCAN single point with Bader charges (20 atoms, 256 k-points): 43 s on 16 vCPUs (Intel Xeon)."]}}